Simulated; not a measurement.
{"material": "Pt(001) on C(111) (diamond structure)", "family": "metal films on covalent crystals", "design": {"metal": "Pt(001)", "substrate": "diamond(111)"}, "interface": "Pt(001) on C(111) (diamond structure)", "metal_structure": "fcc", "model": "A clean film on a clean face, at 0 K. It is strained to a common cell with at least six of its atoms to a layer, and never to a smaller one or a multiple of that, even where the two lattices match, so it usually meets the face at many different sites. The work of adhesion is the work to part them, or twice the metal's surface energy if that is less. The contact angle follows from it by the Young–Dupré equation.", "method": "r²SCAN+rVV10 with PAW at 450 eV, in the DFT code. The learned potential PET-MAD searched for the face's reconstruction and the film's placing, and DFT relaxed the lowest that it found, with the ceramic's lower half held and the film's outer layers rigid. There is no dipole correction. The ceramic's surface energy is for a slab 32 Å thick, with four times the layers of the one under the film and all its atoms free, by r²SCAN+rVV10, with its own PAW datasets and a smooth cutoff centred on 450 eV, with a dipole correction and 0.05 eV of smearing. A slab half as thick gives the same within 1%. Each material's crystal, the ceramic's surface energy, the metal's and an insulator's band edges were calculated once beforehand, and aren't among this design's timed runs. The crystals and edges are from the DFT code, and a surface energy whose method isn't given above is from the DFT code.", "check_against_measurements": {"summary": "This method failed its check. The work of adhesion was compared with published wetting, mostly read at second hand. Nearly all is of liquid drops, whose works were divided by 0.78, the median ratio of the liquids' measured tensions to the calculated surface energies. On 27 pairs, changes were 0.65 J/m² off, where 0.45 was allowed and predicting none gives 0.61, and the values were 0.7 J/m² too high on average, perhaps because the measured faces were oxidised. Changes of metal on one crystal were 0.44 off, against 0.70, and changes of crystal 0.92, against 0.36. The angle was not scored, and the height and the barrier are unchecked. Only six of the listed crystals were compared, and no film of Sb, Bi or a compound.", "properties": {}}, "caution": "Some of these results are doubtful; see the notes after them.", "work_of_adhesion_J_per_m2": 2.33, "work_to_part_J_per_m2": 2.33, "work_to_part_before_sides_relax_J_per_m2": 3.36, "work_to_part_by_PET_MAD_J_per_m2": 1.48, "given_back_as_sides_relax_J_per_m2": {"film": 0.29, "ceramic": 0.75}, "contact_angle_degrees": 94, "metal_surface_energy_J_per_m2": 2.5, "ceramic_surface_energy_mean_of_both_faces_J_per_m2": 4.15, "first_layer_above_highest_ceramic_atom_angstrom": 1.89, "first_layer_to_nearest_ceramic_atom": {"Pt–C": {"least_angstrom": 2.06, "mean_angstrom": 2.24, "film_atoms": 11, "film_atoms_near_the_least": 9, "near_means_within_angstrom": 0.35}}, "in_the_top_angstrom_of_a_cell_of_the_bare_face": "4 C", "area_angstrom2": 87.7, "film_principal_strains": [0.0338, 0.0009], "angle_as_laid_between_film_shortest_in_plane_bond_and_face_shortest_repeat_degrees": 34.7, "k_mesh": [3, 3, 1], "electron_barrier_with_HSE06_edges_eV": 3.87, "ceramic_HSE06_gap_on_its_mesh_eV": 5.34, "barrier_range_over_the_middle_atoms_eV": 0.31, "barrier_definition": "The bulk's HSE06 conduction edge, lined up on the electrostatic potential at the slab's middle atoms, less the slab's r²SCAN+rVV10 Fermi level. The range is the span of those atoms' line-ups. That span is between single sites of a thin, relaxed slab, and isn't the mean's error. In 173 test designs the innermost atoms alone moved the mean by at most about 0.25 eV.", "bulk_HSE06_and_r2SCAN_edges_seconds_on_16_CPUs": 7, "structure_relaxed_by_PET_MAD": {"cell_angstrom": [[6.29, -6.537, 0.0], [5.032, 8.715, 0.0], [0.0, 0.0, 26.102]], "elements": ["C", "C", "C", "C", "C", "C", "C", "C", "C", "C", "C", "C", "C", "C", "C", "C", "C", "C", "C", "C", "C", "C", "C", "C", "C", "C", "C", "C", "C", "C", "C", "C", "C", "C", "C", "C", "C", "C", "C", "C", "C", "C", "C", "C", "C", "C", "C", "C", "C", "C", "C", "C", "C", "C", "C", "C", "C", "C", "C", "C", "C", "C", "C", "C", "C", "C", "C", "C", "C", "C", "C", "C", "C", "C", "C", "C", "C", "C", "C", "C", "C", "C", "C", "C", "C", "C", "C", "C", "C", "C", "C", "C", "C", "C", "C", "C", "C", "C", "C", "C", "C", "C", "C", "C", "C", "C", "C", "C", "C", "C", "C", "C", "C", "C", "C", "C", "C", "C", "C", "C", "C", "C", "C", "C", "C", "C", "C", "C", "Pt", "Pt", "Pt", "Pt", "Pt", "Pt", "Pt", "Pt", "Pt", "Pt", "Pt", "Pt", "Pt", "Pt", "Pt", "Pt", "Pt", "Pt", "Pt", "Pt", "Pt", "Pt", "Pt", "Pt", "Pt", "Pt", "Pt", "Pt", "Pt", "Pt", "Pt", "Pt", "Pt", "Pt", "Pt", "Pt", "Pt", "Pt", "Pt", "Pt", "Pt", "Pt", "Pt", "Pt"], "positions_angstrom": [[3.088, 1.123, 5.502], [4.346, 3.302, 5.502], [5.604, 5.48, 5.502], [1.83, -1.056, 5.502], [6.862, -1.056, 5.502], [8.12, 1.123, 5.502], [9.378, 3.302, 5.502], [5.604, -3.235, 5.502], [5.7, 1.068, 6.195], [6.958, 3.247, 6.195], [3.184, -3.29, 6.195], [4.442, -1.111, 6.195], [3.184, 5.425, 6.195], [4.442, 7.604, 6.195], [0.668, 1.068, 6.195], [1.926, 3.247, 6.195], [1.863, 0.378, 5.5], [3.121, 2.557, 5.5], [4.379, 4.736, 5.5], [5.637, 6.915, 5.5], [5.637, -1.801, 5.5], [6.895, 0.378, 5.5], [8.153, 2.557, 5.5], [4.379, -3.98, 5.5], [4.274, 0.439, 6.2], [5.532, 2.618, 6.2], [6.79, 4.796, 6.2], [3.016, -1.74, 6.2], [8.048, -1.74, 6.2], [9.306, 0.439, 6.2], [10.564, 2.618, 6.2], [6.79, -3.919, 6.2], [1.195, 0.762, 7.734], [2.453, 2.941, 7.734], [3.711, 5.12, 7.734], [4.969, 7.299, 7.734], [4.969, -1.416, 7.734], [6.227, 0.762, 7.734], [7.485, 2.941, 7.734], [3.711, -3.595, 7.734], [3.811, 0.705, 7.754], [5.069, 2.884, 7.754], [6.327, 5.063, 7.754], [2.553, -1.474, 7.754], [7.585, -1.474, 7.754], [8.843, 0.705, 7.754], [10.101, 2.884, 7.754], [6.327, -3.652, 7.754], [0.0, 0.0, 8.259], [1.258, 2.179, 8.259], [2.516, 4.358, 8.259], [3.774, 6.537, 8.259], [3.774, -2.179, 8.259], [5.032, 0.0, 8.259], [6.29, 2.179, 8.259], [7.548, 4.358, 8.259], [2.516, 0.0, 8.259], [3.774, 2.179, 8.259], [5.032, 4.358, 8.259], [6.29, 6.537, 8.259], [6.29, -2.179, 8.259], [7.548, 0.0, 8.259], [8.806, 2.179, 8.259], [5.032, -4.358, 8.259], [-0.0, 0.002, 9.913], [1.255, 2.181, 9.915], [2.511, 4.359, 9.913], [3.77, 6.539, 9.907], [3.772, -2.177, 9.912], [5.029, 0.001, 9.909], [6.285, 2.182, 9.9], [7.546, 4.359, 9.904], [2.512, 0.005, 9.741], [3.765, 2.182, 9.738], [5.022, 4.363, 9.734], [6.284, 6.54, 9.735], [6.282, -2.176, 9.753], [7.538, 0.004, 9.744], [8.801, 2.184, 9.745], [5.027, -4.352, 9.749], [2.564, 1.425, 10.321], [3.823, 3.601, 10.308], [5.081, 5.783, 10.306], [1.316, -0.758, 10.307], [6.337, -0.755, 10.326], [7.595, 1.425, 10.307], [8.861, 3.603, 10.318], [5.077, -2.933, 10.332], [4.983, 1.48, 10.339], [6.24, 3.66, 10.328], [7.501, 5.835, 10.334], [3.73, -0.698, 10.343], [8.757, -0.697, 10.339], [10.017, 1.478, 10.346], [6.247, -5.055, 10.348], [7.499, -2.879, 10.358], [1.972, 1.74, 12.805], [3.214, 3.975, 12.672], [4.446, 6.109, 12.678], [0.667, -0.413, 12.592], [5.754, -0.372, 12.793], [6.961, 1.828, 12.598], [8.212, 3.965, 12.676], [4.41, -2.55, 12.744], [4.512, 1.758, 11.829], [5.753, 3.942, 11.829], [7.019, 6.107, 11.818], [3.26, -0.418, 11.84], [8.267, -0.416, 11.856], [9.538, 1.753, 11.852], [5.765, -4.781, 11.865], [7.028, -2.61, 11.866], [0.607, 1.052, 12.688], [1.858, 3.282, 12.804], [3.15, 5.438, 12.589], [4.396, 7.628, 12.698], [4.379, -1.064, 12.724], [5.633, 1.161, 12.76], [6.923, 3.274, 12.581], [3.052, -3.24, 12.757], [3.062, 1.139, 11.832], [4.323, 3.308, 11.819], [5.581, 5.491, 11.816], [1.825, -1.058, 11.826], [6.832, -1.031, 11.847], [8.108, 1.132, 11.854], [9.363, 3.32, 11.842], [5.577, -3.226, 11.882], [12.706, 5.815, 14.811], [10.185, -1.626, 14.518], [8.923, 0.825, 14.944], [11.476, 2.096, 14.568], [13.964, 3.281, 14.729], [16.495, 4.135, 14.71], [13.132, -0.732, 14.625], [15.402, 0.63, 14.723], [11.534, 8.218, 14.778], [13.983, -3.308, 14.582], [10.264, 4.583, 14.955], [10.91, 6.448, 16.787], [13.41, 7.639, 16.754], [7.068, 1.542, 16.734], [9.632, 2.662, 16.726], [12.16, 3.81, 16.737], [14.73, 5.123, 16.64], [10.986, 0.068, 16.56], [13.395, 1.268, 16.637], [15.818, 2.468, 16.719], [12.121, -2.45, 16.595], [14.649, -1.297, 16.75], [12.774, 5.748, 18.639], [10.258, -1.779, 18.639], [9.0, 0.796, 18.639], [11.516, 1.984, 18.639], [14.032, 3.173, 18.639], [16.548, 4.361, 18.639], [12.774, -0.591, 18.639], [15.29, 0.598, 18.639], [11.516, 8.323, 18.639], [14.032, -3.166, 18.639], [10.258, 4.559, 18.639], [10.887, 6.441, 20.602], [13.403, 7.63, 20.602], [7.113, 1.489, 20.602], [9.629, 2.678, 20.602], [12.145, 3.866, 20.602], [14.661, 5.054, 20.602], [10.887, 0.102, 20.602], [13.403, 1.291, 20.602], [15.919, 2.48, 20.602], [12.145, -2.472, 20.602], [14.661, -1.284, 20.602]]}, "structure_relaxed_by_DFT": {"cell_angstrom": [[6.29, -6.537, 0.0], [5.032, 8.715, 0.0], [0.0, 0.0, 26.102]], "elements": ["C", "C", "C", "C", "C", "C", "C", "C", "C", "C", "C", "C", "C", "C", "C", "C", "C", "C", "C", "C", "C", "C", "C", "C", "C", "C", "C", "C", "C", "C", "C", "C", "C", "C", "C", "C", "C", "C", "C", "C", "C", "C", "C", "C", "C", "C", "C", "C", "C", "C", "C", "C", "C", "C", "C", "C", "C", "C", "C", "C", "C", "C", "C", "C", "C", "C", "C", "C", "C", "C", "C", "C", "C", "C", "C", "C", "C", "C", "C", "C", "C", "C", "C", "C", "C", "C", "C", "C", "C", "C", "C", "C", "C", "C", "C", "C", "C", "C", "C", "C", "C", "C", "C", "C", "C", "C", "C", "C", "C", "C", "C", "C", "C", "C", "C", "C", "C", "C", "C", "C", "C", "C", "C", "C", "C", "C", "C", "C", "Pt", "Pt", "Pt", "Pt", "Pt", "Pt", "Pt", "Pt", "Pt", "Pt", "Pt", "Pt", "Pt", "Pt", "Pt", "Pt", "Pt", "Pt", "Pt", "Pt", "Pt", "Pt", "Pt", "Pt", "Pt", "Pt", "Pt", "Pt", "Pt", "Pt", "Pt", "Pt", "Pt", "Pt", "Pt", "Pt", "Pt", "Pt", "Pt", "Pt", "Pt", "Pt", "Pt", "Pt"], "positions_angstrom": [[3.088, 1.123, 5.502], [4.346, 3.302, 5.502], [5.604, 5.48, 5.502], [1.83, -1.056, 5.502], [6.862, -1.056, 5.502], [8.12, 1.123, 5.502], [9.378, 3.302, 5.502], [5.604, -3.235, 5.502], [5.7, 1.068, 6.195], [6.958, 3.247, 6.195], [3.184, -3.29, 6.195], [4.442, -1.111, 6.195], [3.184, 5.425, 6.195], [4.442, 7.604, 6.195], [0.668, 1.068, 6.195], [1.926, 3.247, 6.195], [1.863, 0.378, 5.5], [3.121, 2.557, 5.5], [4.379, 4.736, 5.5], [5.637, 6.915, 5.5], [5.637, -1.801, 5.5], [6.895, 0.378, 5.5], [8.153, 2.557, 5.5], [4.379, -3.98, 5.5], [4.274, 0.439, 6.2], [5.532, 2.618, 6.2], [6.79, 4.796, 6.2], [3.016, -1.74, 6.2], [8.048, -1.74, 6.2], [9.306, 0.439, 6.2], [10.564, 2.618, 6.2], [6.79, -3.919, 6.2], [1.195, 0.762, 7.734], [2.453, 2.941, 7.734], [3.711, 5.12, 7.734], [4.969, 7.299, 7.734], [4.969, -1.416, 7.734], [6.227, 0.762, 7.734], [7.485, 2.941, 7.734], [3.711, -3.595, 7.734], [3.811, 0.705, 7.754], [5.069, 2.884, 7.754], [6.327, 5.063, 7.754], [2.553, -1.474, 7.754], [7.585, -1.474, 7.754], [8.843, 0.705, 7.754], [10.101, 2.884, 7.754], [6.327, -3.652, 7.754], [0.0, 0.0, 8.259], [1.258, 2.179, 8.259], [2.516, 4.358, 8.259], [3.774, 6.537, 8.259], [3.774, -2.179, 8.259], [5.032, 0.0, 8.259], [6.29, 2.179, 8.259], [7.548, 4.358, 8.259], [2.516, 0.0, 8.259], [3.774, 2.179, 8.259], [5.032, 4.358, 8.259], [6.29, 6.537, 8.259], [6.29, -2.179, 8.259], [7.548, 0.0, 8.259], [8.806, 2.179, 8.259], [5.032, -4.358, 8.259], [0.001, 0.002, 9.909], [1.258, 2.181, 9.912], [2.511, 4.358, 9.911], [3.771, 6.539, 9.904], [3.773, -2.178, 9.908], [5.032, 0.001, 9.906], [6.286, 2.18, 9.901], [7.548, 4.358, 9.9], [2.513, 0.006, 9.738], [3.765, 2.182, 9.736], [5.02, 4.363, 9.731], [6.284, 6.54, 9.73], [6.281, -2.176, 9.75], [7.538, 0.004, 9.741], [8.801, 2.184, 9.74], [5.028, -4.351, 9.745], [2.566, 1.425, 10.321], [3.822, 3.599, 10.31], [5.083, 5.783, 10.305], [1.318, -0.759, 10.308], [6.338, -0.754, 10.325], [7.599, 1.423, 10.313], [8.864, 3.603, 10.316], [5.079, -2.933, 10.334], [4.983, 1.479, 10.341], [6.238, 3.662, 10.329], [7.501, 5.835, 10.332], [3.731, -0.697, 10.343], [8.755, -0.697, 10.342], [10.016, 1.48, 10.344], [6.246, -5.053, 10.35], [7.497, -2.879, 10.358], [1.975, 1.737, 12.796], [3.218, 3.975, 12.672], [4.453, 6.106, 12.675], [0.677, -0.418, 12.578], [5.759, -0.376, 12.784], [6.968, 1.836, 12.621], [8.22, 3.962, 12.662], [4.412, -2.554, 12.742], [4.516, 1.757, 11.832], [5.752, 3.945, 11.824], [7.027, 6.104, 11.814], [3.267, -0.424, 11.84], [8.268, -0.415, 11.856], [9.546, 1.75, 11.845], [5.772, -4.787, 11.862], [7.033, -2.612, 11.865], [0.611, 1.047, 12.689], [1.858, 3.28, 12.797], [3.152, 5.439, 12.588], [4.401, 7.63, 12.696], [4.382, -1.07, 12.72], [5.636, 1.159, 12.762], [6.921, 3.284, 12.567], [3.051, -3.239, 12.756], [3.067, 1.134, 11.832], [4.324, 3.309, 11.817], [5.582, 5.492, 11.807], [1.836, -1.064, 11.822], [6.835, -1.032, 11.845], [8.108, 1.136, 11.843], [9.367, 3.316, 11.833], [5.581, -3.228, 11.88], [12.68, 5.786, 14.779], [10.205, -1.629, 14.487], [8.924, 0.777, 14.928], [11.437, 2.092, 14.53], [13.956, 3.265, 14.706], [16.476, 4.147, 14.692], [13.13, -0.762, 14.583], [15.363, 0.659, 14.7], [11.524, 8.232, 14.749], [13.971, -3.379, 14.52], [10.248, 4.596, 14.913], [10.88, 6.444, 16.749], [13.398, 7.615, 16.722], [7.051, 1.536, 16.694], [9.608, 2.655, 16.679], [12.134, 3.795, 16.688], [14.7, 5.121, 16.605], [10.979, 0.058, 16.542], [13.377, 1.258, 16.6], [15.821, 2.46, 16.696], [12.097, -2.46, 16.553], [14.63, -1.318, 16.692], [12.748, 5.738, 18.562], [10.232, -1.789, 18.562], [8.974, 0.786, 18.562], [11.49, 1.974, 18.562], [14.006, 3.163, 18.562], [16.522, 4.351, 18.562], [12.748, -0.601, 18.562], [15.264, 0.588, 18.562], [11.49, 8.313, 18.562], [14.006, -3.176, 18.562], [10.232, 4.549, 18.562], [10.861, 6.431, 20.525], [13.377, 7.619, 20.525], [7.087, 1.479, 20.525], [9.603, 2.667, 20.525], [12.119, 3.856, 20.525], [14.635, 5.044, 20.525], [10.861, 0.092, 20.525], [13.377, 1.281, 20.525], [15.893, 2.469, 20.525], [12.119, -2.483, 20.525], [14.635, -1.294, 20.525]]}, "notes_on_the_results": {"warnings": ["The ceramic's top, from which the height is taken, is at its highest C, and 0.24 Å above the bare face's. Of the atoms in its outer 1 Å, 12 of 32 C have risen by 0.11 to 0.24 Å. The rest have kept their heights within 0.1 Å.", "The film lies on a thinner slab than the surface energy is for, and wasn't tried on a thicker one."]}, "run_times": ["search of a film's placings with PET-MAD (172 atoms): 83 s on 16 vCPUs (Intel Xeon).", "r²SCAN+rVV10 relaxation of a slab, 5 runs (44 to 172 atoms): 42 to 486 s each on 16 vCPUs (AMD EPYC, Intel Xeon).", "r²SCAN+rVV10 levels of a slab (172 atoms): 98 s on 16 vCPUs (Intel Xeon)."]}